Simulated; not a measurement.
{"material": "amorphous Ge₁₄Se₈₆", "family": "selector and phase-change alloys", "design": {"base": "Se", "second": "Ge", "second_percent": 14, "third": null, "third_percent": 0, "fourth": null, "fourth_percent": 0}, "nominal_atomic_percent": {"Ge": 14.0, "Se": 86.0}, "method": "A learned potential (a NEP) cooled 6 melts of about 100 atoms (starting temperature 1200 K) at 0.7 K/ps, under 0.3 GPa, and another, PET-MAD, annealed them. r²SCAN+rVV10 then relaxed each glass's atoms and volume at 0 K. The melts were cooled under a load, which was chosen to bring six trial glasses near their measured densities. So fast a quench leaves more disorder than a real glass has, and the composition may really crystallise or unmix. VASP then calculated the cells in r²SCAN+rVV10 at one k-point, without spin. A cell counts as relaxed if no force is over 0.15 eV/Å. A learned potential proposes how the ions follow a strain or a field, and directions in which it slides are pinned. That can leave one cell's modulus a fifth too high. The moduli are Voigt's averages, an upper bound. Neighbours are counted within 0.4 Å of the sum of their covalent radii but not across four-membered rings, and their means are over the atoms. The mean bond length averages each kind of bond's median. The formation energy is from the elements' crystals and molecules, whose runs had their own cutoff and k-meshes, with no correction. The electrons' responses are plain r²SCAN's. The spectrum is of independent electrons on a finer mesh, with the empty bands raised by HSE06's shift. Tauc's line is fitted where α is 100,000 to 400,000 per cm. The index is at 1550 nm, from that spectrum alone. The index leaves out the defects' absorption, below the Tauc gap or under 0.25 eV in r²SCAN. A nearly gapless cell's index can be a fifth from the others'.", "check_against_measurements": {"summary": "Against measurements on chalcogenide films and glasses, this method's mean error, and its root-mean-square error in a change, were: density 3% low and 4% (32 cases, and 1 with no value); Young's modulus 14% low and 20% (32 cases); index 7% high and 11% (18 cases); dielectric constant κ 4% high and 24% (8 cases, and 2 with no value); Tauc gap 22% low and 29% (27 cases). Over amorphous materials of all sorts, they were 1% high and 2% for 50 bond lengths, and 1% high and 13% for 53 coordination numbers. Between like materials the Tauc gap did no better than predicting no change. There were too few cases to judge dielectric constant κ. No formation energy or thermal conductivity was compared.", "properties": {"density": {"bar": "met", "least_change_taken_as_resolved": "10%"}, "Young's modulus": {"bar": "missed, with an error in a change of 20%, against a bar of 13% and 44% for predicting no change", "least_change_taken_as_resolved": "22%"}, "refractive index": {"bar": "missed, with an error in a change of 11%, against a bar of 3.5% and 22% for predicting no change", "least_change_taken_as_resolved": "13%"}, "mean bond length": {"bar": "missed, with an error in a change of 2.7% among films, against a bar of 2% and 22% for predicting no change", "least_change_taken_as_resolved": "4%"}, "mean coordination number": {"bar": "missed, with an error in a change of 13% (15% among films), against a bar of 10% and 69% for predicting no change", "least_change_taken_as_resolved": "17%"}}, "failed": {"Tauc gap, between like materials": "an error in a change of 29%, against a bar of 9% and 24% for predicting no change"}}, "remarks": ["Tauc's line is fitted to the cells' mean r²SCAN spectrum of independent electrons, raised by that much, where α is 100,000 to 400,000 cm⁻¹."], "density_g_per_cm3": {"mean": 4.182, "standard_error": 0.01, "cells": 6}, "youngs_modulus_gpa": {"mean": 12.501, "standard_error": 0.621, "cells": 6}, "refractive_index": {"mean": 2.527, "standard_error": 0.014, "cells": 4}, "static_dielectric_constant": {"mean": 7.892, "standard_error": 0.148, "cells": 4}, "tauc_gap_ev": {"mean": 1.613, "standard_error": 0.035, "cells": 4}, "mean_coordination": {"mean": 2.277, "standard_error": 0.003, "cells": 6}, "mean_bond_length_angstrom": {"mean": 2.37, "standard_error": 0.001, "cells": 6}, "formation_energy_ev_per_atom": {"mean": -0.036, "standard_error": 0.002, "cells": 6}, "reuss_lower_bound_on_youngs_modulus_gpa": 10.369, "neighbours": {"Ge": {"Se": {"number": 4.0, "median_distance_angstrom": 2.384}}, "Se": {"Ge": {"number": 0.651, "median_distance_angstrom": 2.384}, "Se": {"number": 1.345, "median_distance_angstrom": 2.357}}}, "spectrum": {"note": "Near and below the gap it includes the defect states that so fast a quench leaves.", "photon_energy_ev": [0.6, 1.1, 1.6, 2.1, 2.6, 3.1, 3.6, 4.1, 4.6], "epsilon_2": [0.0, 0.0, 0.0, 0.856, 3.752, 5.688, 7.022, 6.931, 6.045]}, "notes_on_the_results": {"remarks": ["HSE06's highest filled and lowest empty levels at Γ, which may be a defect's, lie 1.91, 1.95, 1.82, 2.02 eV apart in the cells. It puts the six levels on each side of the gap 0.64 eV further apart, on average, than r²SCAN does.", "The cells' own indices are 2.538, 2.537, 2.546, 2.486, and those cells' mean density is 4.192 g/cm³."]}, "run_times": ["melt and quench on a learned NEP in LAMMPS, and an anneal on PET-MAD-S 1.6, 6 runs (100 atoms): 699 to 1,365 s each on 4 vCPUs (AMD EPYC, Intel Xeon).", "r²SCAN+rVV10 relaxation in VASP, 6 runs (100 atoms): 446 to 1,259 s each on 16 vCPUs (AMD EPYC, Intel Xeon).", "r²SCAN response to a field in VASP, 4 runs (100 atoms): 1,027 to 1,659 s each on 16 vCPUs (AMD EPYC, Intel Xeon).", "r²SCAN+rVV10 force constants in VASP, 4 runs (100 atoms): 539 to 782 s each on 16 vCPUs (AMD EPYC).", "r²SCAN+rVV10 elastic constants in VASP, 6 runs (100 atoms): 654 to 1,096 s each on 16 vCPUs (AMD EPYC, Intel Xeon).", "HSE06 levels in VASP, 4 runs (100 atoms): 223 to 268 s each on 16 vCPUs (AMD EPYC, Intel Xeon).", "r²SCAN optical spectrum in VASP, 4 runs (100 atoms): 418 to 895 s each on 16 vCPUs (AMD EPYC, Intel Xeon)."]}